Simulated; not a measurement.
{"subject": "Diffusion of one Cu adatom on θ-TaN(0001), with a full layer of NH in the places of the next N", "series": ["Adatoms on θ-TaN(0001), with a full layer of NH in the places of the next N, in which the adatom changes"], "substrate": "The cell has Ta₄₈H₁₂N₄₈ and one adatom, in 10.15 × 10.15 Å at 120°, and is 26.4 Å high. The slab was cut from the bulk crystal, with 7 atomic layers, and Ta outermost on both sides before its top was covered. The lowest 3 are held at the bulk's places. Its lattice constants are r²SCAN+rVV10's. θ-TaN has the structure of WC, and isn't the usual hexagonal phase, ε. Barrier films are mostly cubic or amorphous. The full, ordered layer is an idealised ending. The clean slab was relaxed in each semilocal method, also from one random shake, which found nothing lower by over 0.02 eV.", "method": {"rev-vdW-DF2": "Plane-wave PAW in the DFT code, with a cutoff of 510 eV (the middle of a smooth one), 3 × 3 k-points centred on Γ, Gaussian smearing of 0.15 eV extrapolated to zero, and a dipole correction. Sites and saddles were run without spin, unless a test of each found a lower magnetic state. Each site and saddle is converged to 0.03 eV/Å on DFT's own forces, and each saddle's DFT curvature along its path is negative or nearly zero, unless a doubt says otherwise. Forces had an SCF tolerance of 1e-6 eV an atom, which is looser than the default. Each energy had the default, and the program's search for lower electronic states. In a magnetic slab that search keeps the order of the slab's moments.", "r²SCAN+rVV10": "Converged in the same way in the same cell, with a cutoff of 510 eV. Its points began at rev-vdW-DF2's, and it had no search of its own for other sites or paths.", "RPBE": "Converged in the same way in the same cell, with a cutoff of 510 eV. Its points began at rev-vdW-DF2's, and it had no search of its own for other sites or paths.", "search": "The learned potential PET-MAD-S v1.6.0 and then PET-OMat-S v1.0.0, corrected to this case's 56 rev-vdW-DF2 points, proposed the structures. From 6 unlike places it found 3 sites and traced 1 path between sites. Exchange with the surface's atoms isn't covered. Every energy here is DFT's, but which sites a saddle joins, and the stability of each point in other directions, rest on that corrected potential. Two uncorrected potentials also relaxed starts on and between the surface's caps. DFT tried 4 proposals of theirs, which gave a site under the lowest until then.", "left_out": "The energies have no zero-point or thermal part, and no spin–orbit coupling. The cell is neutral, and the surface has no defects but those named."}, "known_errors": ["Against 87 measured barriers on flat faces, mostly of metals, r²SCAN+rVV10's median error is 26% (0.08 eV), more often too high than too low, which misses our mark of 20%. Between cases that share an adatom or a substrate and differ by over 0.1 eV, it has the right order in 169 of 186 pairs, with a mean error of 47% of the mean difference. The measurements have errors too, and those of different laboratories sometimes differ severalfold. Only 9 of them aren't on metals (Ge(001), Si(001), TiO2(110), graphene), and there the median error is 31% (0.09 eV), or 26% in PBEsol.", "Against 26 measured adsorption energies of metal atoms, nearly all on metals, r²SCAN+rVV10's median error is 26% (0.53 eV; always guessing the measured median gives 15%), and it binds too strongly in 21. That misses our mark of 10%.", "A harder search from other starts, begun on another potential, was made for 19 random cases of this sort (4 slower ones, on the less symmetric faces above all, had not ended, and may do worse). It changed 1 of 18 barriers by over 0.03 eV (+0.12 eV), and 3 more had a value in only one of the searches. Rearranged structures are only met by chance, and it met one over 0.1 eV below the usual search's lowest in 4 of those cases. In one its lowest site was 0.1 eV (3%) lower.", "Thicker or wider slabs of this sort weren't tried with an adatom."], "meanings": "An adsorption energy is from the clean slab and the free atom, and is negative where the atom binds. A barrier for hopping is the highest saddle on the lowest route that was found from the adatom's lowest site to a copy of it, less that site's energy. A structure counts as rearranged, and not as a site, if an atom of the slab has left its place, or if the adatom lies over 2 Å below where it would touch the slab from above (by covalent radii). Hydrogen isn't counted in that height, and at a site the hydrogens may have turned, and one may have left its atom, by up to 4.2 Å.", "doubts": ["Some of these results are doubtful; see the notes after them."], "energies_eV": {"barrier for hopping, in the easiest direction": {"rev-vdW-DF2": 0.336, "r²SCAN+rVV10": 0.464, "RPBE": 0.269}, "adsorption energy at the search's lowest site": {"rev-vdW-DF2": -1.546, "r²SCAN+rVV10": -2.009, "RPBE": -0.825}, "adsorption energy in a structure with a surface bond to H opened": {"rev-vdW-DF2": -1.659, "r²SCAN+rVV10": -1.975, "RPBE": -1.165}}, "agreement_between_methods": ["The barrier for hopping spans 0.195 eV among these 3 methods, or 55% of their mean size.", "The adsorption energy spans 1.184 eV among these 3 methods, or 81% of their mean size.", "The adsorption energy in a structure with a surface bond to H opened spans 0.810 eV among these 3 methods, or 51% of their mean size.", "They agree on the sign of each energy that more than one of them gives."], "rates_per_second": {"about": "At 25, 100, 250 and 400 °C, for crossing one copy of that saddle from the site that its barrier counts from, by transition-state theory with no tunnelling or recrossing. Every method takes rev-vdW-DF2's prefactors, which treat the adatom alone, on a held slab, as a quantum harmonic oscillator. The prefactors haven't been checked against measurements, and an error of 0.1 eV in a barrier changes a rate 49-fold at 25 °C and 5.6-fold at 400 °C.", "hopping, in the easiest direction": {"prefactor": "9.3e12, 9.1e12, 9.0e12, 8.9e12 (from vibrations of 4.9, 5.3 and 5.3 THz at the site, and 3.0 and 5.4 THz across the saddle)", "rev-vdW-DF2": "1.9e7, 2.6e8, 5.2e9, 2.7e10", "r²SCAN+rVV10": "1.3e5, 4.9e6, 3.0e8, 3.0e9", "RPBE": "2.6e8, 2.1e9, 2.3e10, 8.6e10", "fastest_over_slowest": "2.0e3, 4.3e2, 76, 29"}}, "routes_in_rev-vdW-DF2": {"barrier for hopping, in the easiest direction": "Routes of this height span the whole plane. On the corrected potential one of them has 1 move, of 2.9 Å, and advances by (0.0, -2.9) Å."}, "sites_and_saddles_in_rev-vdW-DF2": {"lowest site": {"nearest_neighbours_A": "3 N at 1.98, 3 H at 2.27, 3 Ta at 2.78", "height_over_the_clean_slab's_outermost_atom_A": -0.03, "most_displaced_atom_of_the_slab": "H, by 0.58 Å", "adatom's_Bader_charge_e": 0.52, "adatom's_Hirshfeld_moment_muB": 0.0, "change_in_the_work_function_eV": -0.11, "atoms_around_the_adatom_A": "Cu 0.00 0.00 0.00; N -0.88 -1.53 -0.89; N 1.76 0.00 -0.89; N -0.88 1.53 -0.89; H -1.14 -1.97 0.01; H 2.27 0.00 0.01; H -1.14 1.97 0.00; Ta -1.70 0.00 -2.20; Ta 0.85 -1.47 -2.20; Ta 0.85 1.48 -2.20; H -3.43 0.00 0.04; H 1.71 -2.97 0.04; H 1.71 2.97 0.04; N 1.70 -2.94 -0.98; N -3.40 0.00 -0.98; N 1.70 2.94 -0.98; N -0.85 -1.47 -3.69; N 1.69 0.00 -3.69; N -0.85 1.47 -3.69; Ta 3.40 0.00 -2.25; Ta -1.70 -2.94 -2.25; Ta -1.70 2.94 -2.25"}, "saddle of the hop": {"energy_over_the_lowest_site_eV": 0.336, "nearest_neighbours_A": "1 N at 2.12, 1 N at 2.13, 2 H at 2.20, 1 N at 2.20, 1 H at 2.22, 1 Ta at 2.53", "height_over_the_clean_slab's_outermost_atom_A": 0.29, "most_displaced_atom_of_the_slab": "H, by 0.52 Å", "adatom's_Bader_charge_e": 0.41, "adatom's_Hirshfeld_moment_muB": 0.0, "change_in_the_work_function_eV": -0.07, "adatom's_rough_share_of_the_motion_along_the_path": 0.52, "atoms_around_the_adatom_A": "Cu 0.00 0.00 0.00; N 0.82 -1.52 -1.23; N 0.81 1.53 -1.23; H 1.03 -1.92 -0.30; N -1.81 0.01 -1.24; H 1.02 1.93 -0.30; H -2.20 0.01 -0.29; Ta -0.07 0.01 -2.53; H 3.31 0.01 -0.28; H -1.75 -2.92 -0.28; H -1.75 2.93 -0.28; N 3.33 0.01 -1.31; N -1.76 -2.93 -1.31; N -1.76 2.95 -1.31; Ta 2.48 -1.45 -2.55; Ta 2.48 1.46 -2.55; Ta -0.07 -2.92 -2.55; Ta -0.07 2.94 -2.55; Ta -2.59 -1.46 -2.55; Ta -2.59 1.48 -2.55"}, "other site 1": {"energy_over_the_lowest_site_eV": 0.958, "nearest_neighbours_A": "2 H at 2.26, 1 H at 2.27, 3 N at 3.16, 1 H at 3.71, 2 H at 3.72", "height_over_the_clean_slab's_outermost_atom_A": 1.64, "most_displaced_atom_of_the_slab": "H, by 0.12 Å", "adatom's_Bader_charge_e": -0.18, "adatom's_Hirshfeld_moment_muB": 0.0, "change_in_the_work_function_eV": 1.05, "atoms_around_the_adatom_A": "Cu 0.00 0.00 0.00; H -0.78 -1.36 -1.63; H -0.78 1.36 -1.63; H 1.57 0.00 -1.63; N -0.84 -1.45 -2.67; N -0.84 1.45 -2.67; N 1.68 0.00 -2.67; H -3.33 0.00 -1.64; H 1.67 -2.89 -1.64; H 1.67 2.89 -1.64"}, "other site 2": {"energy_over_the_lowest_site_eV": 0.979, "nearest_neighbours_A": "1 H at 2.09, 1 H at 2.35, 1 H at 2.51, 1 N at 3.06, 1 N at 3.25, 1 N at 3.37, 1 H at 3.48, 1 H at 3.70", "height_over_the_clean_slab's_outermost_atom_A": 1.7, "most_displaced_atom_of_the_slab": "H, by 0.14 Å", "adatom's_Bader_charge_e": -0.2, "adatom's_Hirshfeld_moment_muB": 0.0, "change_in_the_work_function_eV": 1.11, "atoms_around_the_adatom_A": "Cu 0.00 0.00 0.00; H 0.73 -1.00 -1.69; H -1.59 0.33 -1.70; H 0.74 1.70 -1.70; N 0.79 -1.10 -2.74; N -1.72 0.35 -2.73; N 0.79 1.81 -2.73; H -1.70 -2.52 -1.70; H 3.27 0.34 -1.70; Ta -0.05 0.35 -3.98; H -1.72 3.26 -1.70; N -1.73 -2.57 -2.72"}, "structure with a surface bond to H opened": {"found": "Apart from the search, by a relaxation that began with the atom inside such a bond. Here one N–H bond has gone from 1.02 to 3.35 Å, with that H 1.51 Å from the adatom. Any other method relaxed this structure.", "nearest_neighbours_A": "1 H at 1.51, 1 N at 1.85, 2 H at 2.49, 1 N at 2.90, 1 N at 2.91, 1 Ta at 3.01", "height_over_the_clean_slab's_outermost_atom_A": 0.62, "most_displaced_atom_of_the_slab": "H, by 2.34 Å, with its neighbours 1 Cu at 1.51 Å", "adatom's_Hirshfeld_moment_muB": 0.0, "atoms_around_the_adatom_A": "Cu 0.00 0.00 0.00; H 0.38 -0.01 1.46; N -0.72 0.01 -1.70; H 1.89 -1.49 -0.61; H 1.89 1.51 -0.61; N 1.87 -1.50 -1.64; N 1.87 1.51 -1.64; Ta 0.99 0.01 -2.85; H -0.69 -2.93 -0.62; H -0.70 2.94 -0.62; N -0.69 -2.95 -1.64; N -0.69 2.96 -1.64; Ta -1.54 -1.45 -2.87; Ta -1.54 1.46 -2.87; H -3.22 -1.46 -0.63; H -3.22 1.47 -0.63; N -3.26 -1.47 -1.65; N -3.26 1.48 -1.65"}}, "clean_surface": {"work_function_eV": {"rev-vdW-DF2": 3.18, "r²SCAN+rVV10": 2.89, "RPBE": 2.87}, "top_layer's_d_band_centre_from_the_Fermi_level_eV": {"rev-vdW-DF2": {"Ta": 2.07}}, "largest_Hirshfeld_moment_of_an_atom_muB": {"rev-vdW-DF2": 0.0, "r²SCAN+rVV10": 0.32, "RPBE": 0.0}}, "free_atom": {"moment_muB": {"rev-vdW-DF2": 1.0, "r²SCAN+rVV10": 1.0, "RPBE": 1.0}}, "notes_on_the_results": {"doubts": ["The search's lowest site opens no bond of the surface's caps. A separate start, with the atom inside one of the surface's bonds to H, ended with one N–H bond open, 0.11 eV lower in rev-vdW-DF2. So any barriers are those of a metastable adatom (though in r²SCAN+rVV10 the search's site stays the lower), and the barrier to that reaction wasn't calculated.", "For the lowest site, saddle of the hop and clean slab, the program warned in r²SCAN+rVV10 that a lower magnetic order may exist.", "For the lowest site and saddle of the hop, the program warned in r²SCAN+rVV10 that it couldn't confirm the electronic state as the lowest.", "The clean slab is magnetic in r²SCAN+rVV10 (up to 0.32 μB on an atom), but not in rev-vdW-DF2 and RPBE. That magnetism may be an error of the functional, which its values then carry."]}, "run_times": ["r²SCAN+rVV10 relaxation of a clean slab (108 atoms): 7,607 s on 16 vCPUs (AMD EPYC).", "rev-vdW-DF2 relaxation of a clean slab, 2 runs (108 atoms): 105 to 492 s each on 16 vCPUs (AMD EPYC).", "search for sites and paths on the learned potential PET-MAD-S v1.6.0 (109 atoms): 166 s on 8 vCPUs (AMD EPYC).", "rev-vdW-DF2 single points that steer the search in the DFT code, 9 runs (109 atoms): 80 to 609 s each on 16 vCPUs (AMD EPYC, Intel Xeon).", "search for sites and paths on the learned potential PET-OMat-S v1.0.0, corrected to the DFT points so far, 8 runs (109 atoms): 102 to 244 s each on 8 vCPUs (AMD EPYC, Intel Xeon).", "rev-vdW-DF2 points that settle a minimum, and its search for lower states, in the DFT code, 6 runs (109 atoms): 627 to 1,906 s each on 16 vCPUs (AMD EPYC, Intel Xeon).", "rev-vdW-DF2 points that settle a saddle, and its search for lower states, in the DFT code, 6 runs (109 atoms): 263 to 1,035 s each on 16 vCPUs (AMD EPYC, Intel Xeon).", "search for sites between the caps, on the learned potential PET-MAD-S v1.6.0 (109 atoms): 60 s on 16 vCPUs (Intel Xeon).", "search for sites between the caps, on the learned potential PET-OMat-S v1.0.0 (109 atoms): 45 s on 16 vCPUs (Intel Xeon).", "rev-vdW-DF2 single point of a clean slab, with the search for lower states, in the DFT code (108 atoms): 520 s on 16 vCPUs (AMD EPYC).", "rev-vdW-DF2 states of a free atom in the DFT code (1 atoms): 20 s on 8 vCPUs (AMD EPYC).", "rev-vdW-DF2 points that settle a minimum, and its search for lower states, in the DFT code (109 atoms): 97 s on one H100.", "r²SCAN+rVV10 points that settle a minimum, and its search for lower states, in the DFT code (109 atoms): 193 s on one H100.", "RPBE relaxation of a clean slab, 2 runs (108 atoms): 105 to 1,161 s each on 16 vCPUs (AMD EPYC).", "RPBE points that settle a minimum, and its search for lower states, in the DFT code (109 atoms): 57 s on one H100.", "rev-vdW-DF2 single points for the adatom's vibrations in the DFT code, 2 runs (109 atoms): 1,006 to 1,060 s each on 16 vCPUs (Intel Xeon).", "r²SCAN+rVV10 single point of a clean slab, with the search for lower states, in the DFT code (108 atoms): 3,255 s on 16 vCPUs (AMD EPYC).", "r²SCAN+rVV10 states of a free atom in the DFT code (1 atoms): 30 s on 8 vCPUs (AMD EPYC).", "r²SCAN+rVV10 points that settle a minimum, and its search for lower states, in the DFT code (109 atoms): 4,224 s on 32 vCPUs (Intel Xeon).", "r²SCAN+rVV10 points that settle a saddle, and its search for lower states, in the DFT code (109 atoms): 3,420 s on 32 vCPUs (Intel Xeon).", "RPBE single point of a clean slab, with the search for lower states, in the DFT code (108 atoms): 1,010 s on 16 vCPUs (AMD EPYC).", "RPBE states of a free atom in the DFT code (1 atoms): 12 s on 8 vCPUs (AMD EPYC).", "RPBE points that settle a minimum, and its search for lower states, in the DFT code (109 atoms): 2,097 s on 16 vCPUs (Intel Xeon).", "RPBE points that settle a saddle, and its search for lower states, in the DFT code (109 atoms): 977 s on 16 vCPUs (AMD EPYC)."]}